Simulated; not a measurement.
{"series": "on several surfaces: MoO₂Cl₂ binds at X–H and loses Cl as HCl", "what_changes": "the surface", "about": "These values are gathered from the members' own records, and the series may have further members that aren't given here. A pair of members is compared in the methods that have both. The methods disagree on it if two put it in opposite orders, each by more than any stated margin, and it's otherwise too close to tell if one is within that margin. Signs are counted likewise. A percentage is null where the mean size is within the margin. Agreement between methods doesn't show that they're right.", "quantities": [{"quantity": "the barrier from the lowest earlier minimum on the surface to the saddle, in eV"}, {"quantity": "the largest rise on the whole way from the reactants to the products, any desorption included, in eV"}, {"quantity": "the saddle's energy from the gas, in eV"}, {"quantity": "the adsorption energy, in eV", "methods_and_checks": [{"for": ["4H-SiC(0001), with one H on each top Si atom", "Ge(100)-(2×1), with one H on each dimer atom", "Ge(111), with one H on each top Ge atom", "Si(100)-(2×1), with one H on each dimer atom", "Si(110), with one H on each top Si atom", "Si(111), with one H on each top Si atom", "Si₀.₅Ge₀.₅(100)-(2×1), with one H on each dimer atom", "diamond(111), with one H on each top C atom"], "about": "Plane-wave PAW DFT on slabs in the DFT code, with no zero-point terms. A learned potential proposed the structures, r²SCAN+rVV10 converged them, and any other method is a single point on those. This sort of step hasn't been checked against measurements. Where 17 of our saddles' energies from the gas were set against experiments, mostly for small molecules on silicon and metals, r²SCAN+rVV10 was off by 0.38 eV on average (70% of their mean size), and too low in 16. On the same structures the error was 0.30 eV (55%) in rev-vdW-DF2, 0.28 eV (51%) in RPBE. RPBE has no dispersion term, so can put a state that dispersion binds, as it does a large adsorbed molecule, far too high. The methods' agreement is therefore also counted without it. A value “on a cluster” is a hybrid's on the slab, corrected to the named method on a cluster that is cut from it, and so isn't independent of that hybrid's."}, {"for": ["4H-SiC(0001), with one OH on each top Si atom", "Ge(100)-(2×1), with one OH and one H on each dimer, and every OH on the same side of the row", "Ge(100)-(2×1), with one SH and one H on each dimer, and every SH on the same side of the row", "Si(100)-(2×1), with one NH₂ and one H on each dimer, and every NH₂ on the same side of the row", "Si(100)-(2×1), with one OH and one H on each dimer, and every OH on the same side of the row", "Si(111), with one OH on each top Si atom", "Si₀.₅Ge₀.₅(100), with OH on each dimer's Si and H on its Ge, on alternate sides of the row"], "about": "Plane-wave PAW DFT on slabs in the DFT code, with no zero-point terms. A learned potential proposed the structures, r²SCAN+rVV10 converged them, and any other method is a single point on those. This sort of step missed our check against measurements. Against 4 measured apparent activation energies, of silanes with silica's OH and of water with Al–CH₃, with zero-point terms added, r²SCAN+rVV10 was off by 0.27 eV on average (31% of their mean size), and too low in 2. On the same structures the error was 0.26 eV (30%) in HSE06-D3(BJ), 0.28 eV (33%) in rev-vdW-DF2, 0.48 eV (56%) in RPBE. Of 5 differences over 0.3 eV between those cases, r²SCAN+rVV10 had the right sign in 3, and was off by 0.45 eV (55%) on average. One reference was measured in supercritical CO₂, and one is our slope through two measured rates. No barrier of a metal precursor, or on a nitride, was checked. As a rough test of energies, one molecule's ligand exchanges in r²SCAN+rVV10 released this share of a whole cycle's measured heat, which includes the film's condensation: 72% for Al₂O₃. RPBE has no dispersion term, so can put a state that dispersion binds, as it does a large adsorbed molecule, far too high. The methods' agreement is therefore also counted without it. A value “on a cluster” is a hybrid's on the slab, corrected to the named method on a cluster that is cut from it, and so isn't independent of that hybrid's."}, {"for": ["AlN(10-10), with one NH₂ on each top Al and one H on each top N", "AlN(10-10), with one OH on each top Al and one H on each top N", "GaAs(110), with one OH on each top Ga and one H on each top As", "GaN(0001), with OH on three in four of the top Ga atoms and H₂O on the rest", "GaN(10-10), with one NH₂ on each top Ga and one H on each top N", "TiN(111), with a full layer of NH in the places of the next N", "TiN(111), with a full layer of O in the places of the next N, and H on one O in three", "aminated monoclinic HfO₂(001), with 3.8 bridging NH₂ and 3.8 bridging OH per nm²", "amorphous HfO₂ with 6.7 OH per nm²", "amorphous InGaZnO₄ with 6.9 OH per nm²", "hydroxylated MgO(111), with 13.1 bridging OH per nm²", "hydroxylated anatase TiO₂(001), with 4.7 terminal OH per nm²", "hydroxylated bixbyite In₂O₃(111), with 3.4 bridging OH per nm²", "hydroxylated bixbyite Y₂O₃(111), with 3.1 bridging OH per nm²", "hydroxylated hexagonal La₂O₃(0001), with 10.0 OH per nm²", "hydroxylated monoclinic HfO₂(-111), with 2.3 terminal OH and 2.3 bridging OH per nm²", "hydroxylated monoclinic HfO₂(001), with 7.6 bridging OH per nm²", "hydroxylated monoclinic ZrO₂(-111), with 4.5 bridging OH per nm²", "hydroxylated monoclinic ZrO₂(001), with 7.5 bridging OH per nm²", "hydroxylated rutile SnO₂(110), with 4.7 terminal OH and 4.7 bridging OH per nm²", "hydroxylated wurtzite ZnO(0001), with 5.6 bridging OH per nm²", "hydroxylated β-Ga₂O₃(010), with 5.8 terminal OH and 5.8 bridging OH per nm²", "zinc-blende ZnS(110), with one H₂S for each top Zn, a third of them split into SH and H", "θ-TaN(0001), with a full layer of NH in the places of the next N"], "about": "Plane-wave PAW DFT on slabs in the DFT code, with no zero-point terms. A learned potential proposed the structures, r²SCAN+rVV10 converged them, and any other method is a single point on those. This sort of step missed our check against measurements. Against 4 measured apparent activation energies, of silanes with silica's OH and of water with Al–CH₃, with zero-point terms added, r²SCAN+rVV10 was off by 0.27 eV on average (31% of their mean size), and too low in 2. On the same structures the error was 0.26 eV (30%) in HSE06-D3(BJ), 0.28 eV (33%) in rev-vdW-DF2, 0.48 eV (56%) in RPBE. Of 5 differences over 0.3 eV between those cases, r²SCAN+rVV10 had the right sign in 3, and was off by 0.45 eV (55%) on average. One reference was measured in supercritical CO₂, and one is our slope through two measured rates. No barrier of a metal precursor, or on a nitride, was checked. As a rough test of energies, one molecule's ligand exchanges in r²SCAN+rVV10 released this share of a whole cycle's measured heat, which includes the film's condensation: 72% for Al₂O₃. RPBE has no dispersion term, so can put a state that dispersion binds, as it does a large adsorbed molecule, far too high. The methods' agreement is therefore also counted without it."}], "members": [{"member": "4H-SiC(0001), with one H on each top Si atom", "note": "Its own record lists a doubt.", "r²SCAN+rVV10": -0.26, "HSE06-D3(BJ)": -0.44, "rev-vdW-DF2": -0.24, "RPBE": 0.14, "ωB97M-V": -0.31}, {"member": "4H-SiC(0001), with one OH on each top Si atom", "note": "Its own record lists a doubt. Its path starts with a bond already parted, so its barrier may be only a later part's.", "r²SCAN+rVV10": -0.45, "HSE06-D3(BJ)": -0.52, "rev-vdW-DF2": -0.33, "RPBE": 0.28, "ωB97M-V on a cluster": -0.5}, {"member": "AlN(10-10), with one NH₂ on each top Al and one H on each top N", "note": "Its own record lists a doubt.", "r²SCAN+rVV10": -1.63, "HSE06-D3(BJ)": -1.83, "rev-vdW-DF2": -1.36, "RPBE": -0.11, "ωB97M-V": -1.68}, {"member": "AlN(10-10), with one OH on each top Al and one H on each top N", "r²SCAN+rVV10": -1.59, "HSE06-D3(BJ)": -1.73, "rev-vdW-DF2": -1.28, "RPBE": 0.04, "ωB97M-V": -1.72}, {"member": "GaAs(110), with one OH on each top Ga and one H on each top As", "r²SCAN+rVV10": -1.29, "HSE06-D3(BJ)": -1.38, "rev-vdW-DF2": -1.1, "RPBE": -0.01, "ωB97M-V": -1.23}, {"member": "GaN(0001), with OH on three in four of the top Ga atoms and H₂O on the rest", "note": "Its own record lists a doubt. In its adsorbed state a bond of the surface's own has already changed. ", "r²SCAN+rVV10": -1.36, "HSE06-D3(BJ)": -1.34, "rev-vdW-DF2": -0.93, "RPBE": 0.75, "ωB97M-V": -1.22}, {"member": "GaN(10-10), with one NH₂ on each top Ga and one H on each top N", "note": "Its own record lists a doubt.", "r²SCAN+rVV10": -1.74, "HSE06-D3(BJ)": -1.91, "rev-vdW-DF2": -1.44, "RPBE": -0.21, "ωB97M-V": -1.78}, {"member": "Ge(100)-(2×1), with one H on each dimer atom", "r²SCAN+rVV10": -0.48, "HSE06-D3(BJ)": -0.68, "rev-vdW-DF2": -0.38, "RPBE": 0.39, "ωB97M-V on a cluster": -0.64}, {"member": "Ge(100)-(2×1), with one OH and one H on each dimer, and every OH on the same side of the row", "r²SCAN+rVV10": -1.18, "HSE06-D3(BJ)": -1.27, "rev-vdW-DF2": -1.04, "RPBE": 0.08, "ωB97M-V on a cluster": -1.32}, {"member": "Ge(100)-(2×1), with one SH and one H on each dimer, and every SH on the same side of the row", "r²SCAN+rVV10": -0.65, "HSE06-D3(BJ)": -0.83, "rev-vdW-DF2": -0.53, "RPBE": 0.51, "ωB97M-V on a cluster": -0.76}, {"member": "Ge(111), with one H on each top Ge atom", "r²SCAN+rVV10": -0.32, "HSE06-D3(BJ)": -0.52, "rev-vdW-DF2": -0.28, "RPBE": 0.27, "ωB97M-V on a cluster": -0.46}, {"member": "Si(100)-(2×1), with one H on each dimer atom", "r²SCAN+rVV10": -0.44, "HSE06-D3(BJ)": -0.64, "rev-vdW-DF2": -0.38, "RPBE": 0.42, "ωB97M-V on a cluster": -0.6}, {"member": "Si(100)-(2×1), with one NH₂ and one H on each dimer, and every NH₂ on the same side of the row", "r²SCAN+rVV10": -1.19, "HSE06-D3(BJ)": -1.36, "rev-vdW-DF2": -1.07, "RPBE": 0.06, "ωB97M-V on a cluster": -1.35}, {"member": "Si(100)-(2×1), with one OH and one H on each dimer, and every OH on the same side of the row", "r²SCAN+rVV10": -0.95, "HSE06-D3(BJ)": -1.05, "rev-vdW-DF2": -0.83, "RPBE": 0.29, "ωB97M-V on a cluster": -1.08}, {"member": "Si(110), with one H on each top Si atom", "r²SCAN+rVV10": -0.34, "HSE06-D3(BJ)": -0.49, "rev-vdW-DF2": -0.31, "RPBE": 0.21, "ωB97M-V on a cluster": -0.45}, {"member": "Si(111), with one H on each top Si atom", "r²SCAN+rVV10": -0.3, "HSE06-D3(BJ)": -0.49, "rev-vdW-DF2": -0.29, "RPBE": 0.23, "ωB97M-V on a cluster": -0.44}, {"member": "Si(111), with one OH on each top Si atom", "r²SCAN+rVV10": -0.97, "HSE06-D3(BJ)": -1.01, "rev-vdW-DF2": -0.84, "RPBE": 0.25, "ωB97M-V on a cluster": -1.04}, {"member": "Si₀.₅Ge₀.₅(100), with OH on each dimer's Si and H on its Ge, on alternate sides of the row", "r²SCAN+rVV10": -0.89, "HSE06-D3(BJ)": -1.0, "rev-vdW-DF2": -0.75, "RPBE": 0.22, "ωB97M-V on a cluster": -1.04}, {"member": "Si₀.₅Ge₀.₅(100)-(2×1), with one H on each dimer atom", "r²SCAN+rVV10": -0.46, "HSE06-D3(BJ)": -0.67, "rev-vdW-DF2": -0.39, "RPBE": 0.43, "ωB97M-V on a cluster": -0.62}, {"member": "TiN(111), with a full layer of NH in the places of the next N", "note": "Its own record lists a doubt.", "r²SCAN+rVV10": -1.14, "rev-vdW-DF2": -0.9, "RPBE": -0.26}, {"member": "TiN(111), with a full layer of O in the places of the next N, and H on one O in three", "note": "Its own record lists a doubt.", "r²SCAN+rVV10": -1.23, "rev-vdW-DF2": -0.96, "RPBE": -0.04}, {"member": "aminated monoclinic HfO₂(001), with 3.8 bridging NH₂ and 3.8 bridging OH per nm²", "note": "Its own record lists a doubt. Its largest rise ends at a product far above its lowest.", "r²SCAN+rVV10": -1.92, "HSE06-D3(BJ)": -2.14, "rev-vdW-DF2": -1.52, "RPBE": -0.05, "ωB97M-V": -2.0}, {"member": "amorphous HfO₂ with 6.7 OH per nm²", "note": "It lies at whichever site of one amorphous patch its own search chose, so a difference from another member can be that of their sites.", "r²SCAN+rVV10": -1.92, "HSE06-D3(BJ)": -1.88, "rev-vdW-DF2": -1.5, "RPBE": -0.06, "ωB97M-V": -1.87}, {"member": "amorphous InGaZnO₄ with 6.9 OH per nm²", "note": "It lies at whichever site of one amorphous patch its own search chose, so a difference from another member can be that of their sites.", "r²SCAN+rVV10": -1.85, "HSE06-D3(BJ)": -1.88, "rev-vdW-DF2": -1.46, "RPBE": -0.12, "ωB97M-V": -1.93}, {"member": "diamond(111), with one H on each top C atom", "note": "The program warned of one of its states in HSE06-D3(BJ).", "r²SCAN+rVV10": -0.4, "HSE06-D3(BJ)": -0.4, "rev-vdW-DF2": -0.34, "RPBE": 0.09, "ωB97M-V on a cluster": -0.36}, {"member": "hydroxylated MgO(111), with 13.1 bridging OH per nm²", "note": "In its adsorbed state a bond of the surface's own has already changed.", "r²SCAN+rVV10": -1.26, "HSE06-D3(BJ)": -1.55, "rev-vdW-DF2": -1.12, "RPBE": -0.14, "ωB97M-V": -1.2}, {"member": "hydroxylated anatase TiO₂(001), with 4.7 terminal OH per nm²", "note": "Its own record lists a doubt. Its largest rise ends at a product far above its lowest.", "r²SCAN+rVV10": -1.27, "HSE06-D3(BJ)": -1.35, "rev-vdW-DF2": -0.88, "RPBE": 0.54, "ωB97M-V": -1.22}, {"member": "hydroxylated bixbyite In₂O₃(111), with 3.4 bridging OH per nm²", "note": "Its own record lists a doubt. In its adsorbed state a bond of the surface's own has already changed. ", "r²SCAN+rVV10": -2.05, "HSE06-D3(BJ)": -2.14, "rev-vdW-DF2": -1.58, "RPBE": -0.47, "ωB97M-V": -1.92}, {"member": "hydroxylated bixbyite Y₂O₃(111), with 3.1 bridging OH per nm²", "note": "Its own record lists a doubt.", "r²SCAN+rVV10": -3.02, "HSE06-D3(BJ)": -3.11, "rev-vdW-DF2": -2.6, "RPBE": -1.33, "ωB97M-V": -2.9}, {"member": "hydroxylated hexagonal La₂O₃(0001), with 10.0 OH per nm²", "note": "Its own record lists a doubt. In its adsorbed state a bond of the surface's own has already changed. Its path starts with one bond already parted, for which no saddle was located. Its path starts with a bond already parted, so its barrier may be only a later part's. Its barrier is out of a deeper well, in which a ligand has passed to the surface. ", "r²SCAN+rVV10": -2.82, "HSE06-D3(BJ)": -3.17, "rev-vdW-DF2": -2.48, "RPBE": -1.17, "ωB97M-V": -2.8}, {"member": "hydroxylated monoclinic HfO₂(-111), with 2.3 terminal OH and 2.3 bridging OH per nm²", "note": "Its own record lists a doubt.", "r²SCAN+rVV10": -2.4, "HSE06-D3(BJ)": -2.44, "rev-vdW-DF2": -1.89, "RPBE": -0.35, "ωB97M-V": -2.41}, {"member": "hydroxylated monoclinic HfO₂(001), with 7.6 bridging OH per nm²", "note": "Its own record lists a doubt.", "r²SCAN+rVV10": -2.1, "HSE06-D3(BJ)": -2.22, "rev-vdW-DF2": -1.66, "RPBE": -0.22, "ωB97M-V": -2.11}, {"member": "hydroxylated monoclinic ZrO₂(-111), with 4.5 bridging OH per nm²", "note": "In its adsorbed state a bond of the surface's own has already changed.", "r²SCAN+rVV10": -2.66, "HSE06-D3(BJ)": -2.87, "rev-vdW-DF2": -2.21, "RPBE": -0.66, "ωB97M-V": -2.68}, {"member": "hydroxylated monoclinic ZrO₂(001), with 7.5 bridging OH per nm²", "r²SCAN+rVV10": -2.07, "HSE06-D3(BJ)": -2.23, "rev-vdW-DF2": -1.66, "RPBE": -0.22, "ωB97M-V": -2.1}, {"member": "hydroxylated rutile SnO₂(110), with 4.7 terminal OH and 4.7 bridging OH per nm²", "r²SCAN+rVV10": -1.04, "HSE06-D3(BJ)": -1.14, "rev-vdW-DF2": -0.68, "RPBE": 0.43, "ωB97M-V": -1.08}, {"member": "hydroxylated wurtzite ZnO(0001), with 5.6 bridging OH per nm²", "note": "Its own record lists a doubt. In its adsorbed state a bond of the surface's own has already changed. ", "r²SCAN+rVV10": -3.13, "HSE06-D3(BJ)": -3.39, "rev-vdW-DF2": -2.7, "RPBE": -1.4, "ωB97M-V": -3.04}, {"member": "hydroxylated β-Ga₂O₃(010), with 5.8 terminal OH and 5.8 bridging OH per nm²", "note": "Its own record lists a doubt.", "r²SCAN+rVV10": -1.64, "HSE06-D3(BJ)": -1.75, "rev-vdW-DF2": -1.31, "RPBE": -0.12, "ωB97M-V": -1.75}, {"member": "zinc-blende ZnS(110), with one H₂S for each top Zn, a third of them split into SH and H", "r²SCAN+rVV10": -0.83, "HSE06-D3(BJ)": -1.0, "rev-vdW-DF2": -0.72, "RPBE": 0.21, "ωB97M-V": -0.88}, {"member": "θ-TaN(0001), with a full layer of NH in the places of the next N", "note": "Its own record lists a doubt.", "r²SCAN+rVV10": -0.98, "rev-vdW-DF2": -0.68, "RPBE": -0.05}], "agreement": {"margin": 0.03, "all methods but RPBE and ωB97M-V on a cluster": {"on_each_member's_sign": {"agree": 39, "disagree": 0}, "on_each_pair's_order": {"agree": 679, "disagree": 24, "too_close_to_tell": 38}}, "all methods": {"on_each_member's_sign": {"agree": 18, "disagree": 20, "too_close_to_tell": 1}, "on_each_pair's_order": {"agree": 541, "disagree": 152, "too_close_to_tell": 48}}, "rev-vdW-DF2 against r²SCAN+rVV10": {"on_each_member's_sign": {"agree": 39, "disagree": 0}, "on_each_pair's_order": {"agree": 694, "disagree": 15, "too_close_to_tell": 32}, "mean_difference": 0.246, "mean_absolute_difference_as_percent_of_the_mean_size": 18.4, "mean_absolute_difference_in_changes_between_members_as_percent_of_their_mean_size": 19.8}, "HSE06-D3(BJ) against r²SCAN+rVV10": {"on_each_member's_sign": {"agree": 36, "disagree": 0}, "on_each_pair's_order": {"agree": 591, "disagree": 7, "too_close_to_tell": 32}, "mean_difference": -0.138, "mean_absolute_difference_as_percent_of_the_mean_size": 10.4, "mean_absolute_difference_in_changes_between_members_as_percent_of_their_mean_size": 10.2}, "ωB97M-V against r²SCAN+rVV10": {"on_each_member's_sign": {"agree": 22, "disagree": 0}, "on_each_pair's_order": {"agree": 215, "disagree": 3, "too_close_to_tell": 13}, "mean_difference": 0.000909, "mean_absolute_difference_as_percent_of_the_mean_size": 3.6, "mean_absolute_difference_in_changes_between_members_as_percent_of_their_mean_size": 11.0}, "RPBE against r²SCAN+rVV10": {"on_each_member's_sign": {"agree": 18, "disagree": 20, "too_close_to_tell": 1}, "on_each_pair's_order": {"agree": 556, "disagree": 133, "too_close_to_tell": 52}, "mean_difference": 1.31, "mean_absolute_difference_as_percent_of_the_mean_size": 97.8, "mean_absolute_difference_in_changes_between_members_as_percent_of_their_mean_size": 61.7}, "ωB97M-V on a cluster against r²SCAN+rVV10": {"on_each_member's_sign": {"agree": 14, "disagree": 0}, "on_each_pair's_order": {"agree": 77, "disagree": 3, "too_close_to_tell": 11}, "mean_difference": -0.117, "mean_absolute_difference_as_percent_of_the_mean_size": 19.1, "mean_absolute_difference_in_changes_between_members_as_percent_of_their_mean_size": 15.6}}}, {"quantity": "the reaction energy, in eV", "methods_and_checks": [{"for": ["4H-SiC(0001), with one H on each top Si atom", "Ge(100)-(2×1), with one H on each dimer atom", "Ge(111), with one H on each top Ge atom", "Si(100)-(2×1), with one H on each dimer atom", "Si(110), with one H on each top Si atom", "Si(111), with one H on each top Si atom", "Si₀.₅Ge₀.₅(100)-(2×1), with one H on each dimer atom", "diamond(111), with one H on each top C atom"], "about": "Plane-wave PAW DFT on slabs in the DFT code, with no zero-point terms. A learned potential proposed the structures, r²SCAN+rVV10 converged them, and any other method is a single point on those. This sort of step hasn't been checked against measurements. Where 17 of our saddles' energies from the gas were set against experiments, mostly for small molecules on silicon and metals, r²SCAN+rVV10 was off by 0.38 eV on average (70% of their mean size), and too low in 16. On the same structures the error was 0.30 eV (55%) in rev-vdW-DF2, 0.28 eV (51%) in RPBE. RPBE has no dispersion term, so can put a state that dispersion binds, as it does a large adsorbed molecule, far too high. The methods' agreement is therefore also counted without it. A value “on a cluster” is a hybrid's on the slab, corrected to the named method on a cluster that is cut from it, and so isn't independent of that hybrid's."}, {"for": ["4H-SiC(0001), with one OH on each top Si atom", "Ge(100)-(2×1), with one OH and one H on each dimer, and every OH on the same side of the row", "Ge(100)-(2×1), with one SH and one H on each dimer, and every SH on the same side of the row", "Si(100)-(2×1), with one NH₂ and one H on each dimer, and every NH₂ on the same side of the row", "Si(100)-(2×1), with one OH and one H on each dimer, and every OH on the same side of the row", "Si(111), with one OH on each top Si atom", "Si₀.₅Ge₀.₅(100), with OH on each dimer's Si and H on its Ge, on alternate sides of the row"], "about": "Plane-wave PAW DFT on slabs in the DFT code, with no zero-point terms. A learned potential proposed the structures, r²SCAN+rVV10 converged them, and any other method is a single point on those. This sort of step missed our check against measurements. Against 4 measured apparent activation energies, of silanes with silica's OH and of water with Al–CH₃, with zero-point terms added, r²SCAN+rVV10 was off by 0.27 eV on average (31% of their mean size), and too low in 2. On the same structures the error was 0.26 eV (30%) in HSE06-D3(BJ), 0.28 eV (33%) in rev-vdW-DF2, 0.48 eV (56%) in RPBE. Of 5 differences over 0.3 eV between those cases, r²SCAN+rVV10 had the right sign in 3, and was off by 0.45 eV (55%) on average. One reference was measured in supercritical CO₂, and one is our slope through two measured rates. No barrier of a metal precursor, or on a nitride, was checked. As a rough test of energies, one molecule's ligand exchanges in r²SCAN+rVV10 released this share of a whole cycle's measured heat, which includes the film's condensation: 72% for Al₂O₃. RPBE has no dispersion term, so can put a state that dispersion binds, as it does a large adsorbed molecule, far too high. The methods' agreement is therefore also counted without it. A value “on a cluster” is a hybrid's on the slab, corrected to the named method on a cluster that is cut from it, and so isn't independent of that hybrid's."}, {"for": ["AlN(10-10), with one NH₂ on each top Al and one H on each top N", "AlN(10-10), with one OH on each top Al and one H on each top N", "GaAs(110), with one OH on each top Ga and one H on each top As", "GaN(0001), with OH on three in four of the top Ga atoms and H₂O on the rest", "GaN(10-10), with one NH₂ on each top Ga and one H on each top N", "TiN(111), with a full layer of NH in the places of the next N", "TiN(111), with a full layer of O in the places of the next N, and H on one O in three", "aminated monoclinic HfO₂(001), with 3.8 bridging NH₂ and 3.8 bridging OH per nm²", "amorphous HfO₂ with 6.7 OH per nm²", "amorphous InGaZnO₄ with 6.9 OH per nm²", "hydroxylated MgO(111), with 13.1 bridging OH per nm²", "hydroxylated anatase TiO₂(001), with 4.7 terminal OH per nm²", "hydroxylated bixbyite In₂O₃(111), with 3.4 bridging OH per nm²", "hydroxylated bixbyite Y₂O₃(111), with 3.1 bridging OH per nm²", "hydroxylated hexagonal La₂O₃(0001), with 10.0 OH per nm²", "hydroxylated monoclinic HfO₂(-111), with 2.3 terminal OH and 2.3 bridging OH per nm²", "hydroxylated monoclinic HfO₂(001), with 7.6 bridging OH per nm²", "hydroxylated monoclinic ZrO₂(-111), with 4.5 bridging OH per nm²", "hydroxylated monoclinic ZrO₂(001), with 7.5 bridging OH per nm²", "hydroxylated rutile SnO₂(110), with 4.7 terminal OH and 4.7 bridging OH per nm²", "hydroxylated wurtzite ZnO(0001), with 5.6 bridging OH per nm²", "hydroxylated β-Ga₂O₃(010), with 5.8 terminal OH and 5.8 bridging OH per nm²", "zinc-blende ZnS(110), with one H₂S for each top Zn, a third of them split into SH and H", "θ-TaN(0001), with a full layer of NH in the places of the next N"], "about": "Plane-wave PAW DFT on slabs in the DFT code, with no zero-point terms. A learned potential proposed the structures, r²SCAN+rVV10 converged them, and any other method is a single point on those. This sort of step missed our check against measurements. Against 4 measured apparent activation energies, of silanes with silica's OH and of water with Al–CH₃, with zero-point terms added, r²SCAN+rVV10 was off by 0.27 eV on average (31% of their mean size), and too low in 2. On the same structures the error was 0.26 eV (30%) in HSE06-D3(BJ), 0.28 eV (33%) in rev-vdW-DF2, 0.48 eV (56%) in RPBE. Of 5 differences over 0.3 eV between those cases, r²SCAN+rVV10 had the right sign in 3, and was off by 0.45 eV (55%) on average. One reference was measured in supercritical CO₂, and one is our slope through two measured rates. No barrier of a metal precursor, or on a nitride, was checked. As a rough test of energies, one molecule's ligand exchanges in r²SCAN+rVV10 released this share of a whole cycle's measured heat, which includes the film's condensation: 72% for Al₂O₃. RPBE has no dispersion term, so can put a state that dispersion binds, as it does a large adsorbed molecule, far too high. The methods' agreement is therefore also counted without it."}], "members": [{"member": "4H-SiC(0001), with one H on each top Si atom", "note": "Its own record lists a doubt.", "r²SCAN+rVV10": 1.3, "HSE06-D3(BJ)": 0.84, "rev-vdW-DF2": 1.26, "RPBE": 1.73, "ωB97M-V": 1.09}, {"member": "4H-SiC(0001), with one OH on each top Si atom", "note": "Its own record lists a doubt. Its path starts with a bond already parted, so its barrier may be only a later part's.", "r²SCAN+rVV10": -0.4, "HSE06-D3(BJ)": -0.52, "rev-vdW-DF2": -0.23, "RPBE": 0.57}, {"member": "AlN(10-10), with one NH₂ on each top Al and one H on each top N", "note": "Its own record lists a doubt.", "r²SCAN+rVV10": -0.46, "HSE06-D3(BJ)": -0.72, "rev-vdW-DF2": -0.35, "RPBE": 0.46, "ωB97M-V": -0.5}, {"member": "AlN(10-10), with one OH on each top Al and one H on each top N", "r²SCAN+rVV10": -0.52, "HSE06-D3(BJ)": -0.68, "rev-vdW-DF2": -0.39, "RPBE": 0.22, "ωB97M-V": -0.57}, {"member": "GaAs(110), with one OH on each top Ga and one H on each top As", "r²SCAN+rVV10": -0.59, "HSE06-D3(BJ)": -0.75, "rev-vdW-DF2": -0.53, "RPBE": 0.0, "ωB97M-V": -0.6}, {"member": "GaN(0001), with OH on three in four of the top Ga atoms and H₂O on the rest", "note": "Its own record lists a doubt. ", "r²SCAN+rVV10": -0.89, "HSE06-D3(BJ)": -1.01, "rev-vdW-DF2": -0.65, "RPBE": 0.22, "ωB97M-V": -0.93}, {"member": "GaN(10-10), with one NH₂ on each top Ga and one H on each top N", "note": "Its own record lists a doubt.", "r²SCAN+rVV10": -0.52, "HSE06-D3(BJ)": -0.76, "rev-vdW-DF2": -0.38, "RPBE": 0.42, "ωB97M-V": -0.55}, {"member": "Ge(100)-(2×1), with one H on each dimer atom", "r²SCAN+rVV10": 0.44, "HSE06-D3(BJ)": 0.1, "rev-vdW-DF2": 0.4, "RPBE": 0.84, "ωB97M-V on a cluster": 0.19}, {"member": "Ge(100)-(2×1), with one OH and one H on each dimer, and every OH on the same side of the row", "r²SCAN+rVV10": -0.41, "HSE06-D3(BJ)": -0.5, "rev-vdW-DF2": -0.34, "RPBE": 0.4, "ωB97M-V on a cluster": -0.61}, {"member": "Ge(100)-(2×1), with one SH and one H on each dimer, and every SH on the same side of the row", "note": "In RPBE another of its products lies lower.", "r²SCAN+rVV10": -0.16, "HSE06-D3(BJ)": -0.38, "rev-vdW-DF2": -0.09, "RPBE": 0.79}, {"member": "Ge(111), with one H on each top Ge atom", "r²SCAN+rVV10": 0.46, "HSE06-D3(BJ)": 0.1, "rev-vdW-DF2": 0.42, "RPBE": 0.82, "ωB97M-V on a cluster": 0.18}, {"member": "Si(100)-(2×1), with one H on each dimer atom", "r²SCAN+rVV10": 0.67, "HSE06-D3(BJ)": 0.31, "rev-vdW-DF2": 0.63, "RPBE": 1.07, "ωB97M-V on a cluster": 0.41}, {"member": "Si(100)-(2×1), with one NH₂ and one H on each dimer, and every NH₂ on the same side of the row", "r²SCAN+rVV10": -0.01, "HSE06-D3(BJ)": -0.22, "rev-vdW-DF2": -0.01, "RPBE": 0.59, "ωB97M-V on a cluster": -0.19}, {"member": "Si(100)-(2×1), with one OH and one H on each dimer, and every OH on the same side of the row", "r²SCAN+rVV10": -0.21, "HSE06-D3(BJ)": -0.33, "rev-vdW-DF2": -0.16, "RPBE": 0.47, "ωB97M-V on a cluster": -0.41}, {"member": "Si(110), with one H on each top Si atom", "r²SCAN+rVV10": 0.81, "HSE06-D3(BJ)": 0.48, "rev-vdW-DF2": 0.78, "RPBE": 1.21, "ωB97M-V on a cluster": 0.57}, {"member": "Si(111), with one H on each top Si atom", "r²SCAN+rVV10": 0.68, "HSE06-D3(BJ)": 0.3, "rev-vdW-DF2": 0.64, "RPBE": 1.06, "ωB97M-V on a cluster": 0.39}, {"member": "Si(111), with one OH on each top Si atom", "r²SCAN+rVV10": -0.39, "HSE06-D3(BJ)": -0.52, "rev-vdW-DF2": -0.38, "RPBE": 0.16, "ωB97M-V on a cluster": -0.55}, {"member": "Si₀.₅Ge₀.₅(100), with OH on each dimer's Si and H on its Ge, on alternate sides of the row", "r²SCAN+rVV10": -0.46, "HSE06-D3(BJ)": -0.61, "rev-vdW-DF2": -0.45, "RPBE": 0.07, "ωB97M-V on a cluster": -0.64}, {"member": "Si₀.₅Ge₀.₅(100)-(2×1), with one H on each dimer atom", "r²SCAN+rVV10": 0.62, "HSE06-D3(BJ)": 0.25, "rev-vdW-DF2": 0.58, "RPBE": 1.05, "ωB97M-V on a cluster": 0.36}, {"member": "TiN(111), with a full layer of NH in the places of the next N", "note": "Its own record lists a doubt.", "r²SCAN+rVV10": -0.98, "rev-vdW-DF2": -0.87, "RPBE": -0.1}, {"member": "TiN(111), with a full layer of O in the places of the next N, and H on one O in three", "note": "Its own record lists a doubt.", "r²SCAN+rVV10": -0.31, "rev-vdW-DF2": -0.23, "RPBE": 0.39}, {"member": "aminated monoclinic HfO₂(001), with 3.8 bridging NH₂ and 3.8 bridging OH per nm²", "note": "Its own record lists a doubt. Its largest rise ends at a product far above its lowest.", "r²SCAN+rVV10": -0.68, "HSE06-D3(BJ)": -0.79, "rev-vdW-DF2": -0.41, "RPBE": 0.54, "ωB97M-V": -0.73}, {"member": "amorphous HfO₂ with 6.7 OH per nm²", "note": "It lies at whichever site of one amorphous patch its own search chose, so a difference from another member can be that of their sites.", "r²SCAN+rVV10": -1.22, "HSE06-D3(BJ)": -1.31, "rev-vdW-DF2": -0.93, "RPBE": 0.06, "ωB97M-V": -1.21}, {"member": "amorphous InGaZnO₄ with 6.9 OH per nm²", "note": "It lies at whichever site of one amorphous patch its own search chose, so a difference from another member can be that of their sites.", "r²SCAN+rVV10": -1.0, "HSE06-D3(BJ)": -1.1, "rev-vdW-DF2": -0.73, "RPBE": 0.25, "ωB97M-V": -1.01}, {"member": "diamond(111), with one H on each top C atom", "r²SCAN+rVV10": 1.65, "HSE06-D3(BJ)": 1.4, "rev-vdW-DF2": 1.7, "RPBE": 2.39, "ωB97M-V on a cluster": 1.4}, {"member": "hydroxylated MgO(111), with 13.1 bridging OH per nm²", "r²SCAN+rVV10": -1.41, "HSE06-D3(BJ)": -1.6, "rev-vdW-DF2": -1.28, "RPBE": -0.41, "ωB97M-V": -1.44}, {"member": "hydroxylated anatase TiO₂(001), with 4.7 terminal OH per nm²", "note": "Its own record lists a doubt. In RPBE another of its products lies lower. Its largest rise ends at a product far above its lowest.", "r²SCAN+rVV10": -0.63, "HSE06-D3(BJ)": -0.65, "rev-vdW-DF2": -0.34, "RPBE": 0.7, "ωB97M-V": -0.55}, {"member": "hydroxylated bixbyite In₂O₃(111), with 3.4 bridging OH per nm²", "note": "Its own record lists a doubt. ", "r²SCAN+rVV10": -1.32, "HSE06-D3(BJ)": -1.44, "rev-vdW-DF2": -0.96, "RPBE": -0.26, "ωB97M-V": -1.28}, {"member": "hydroxylated bixbyite Y₂O₃(111), with 3.1 bridging OH per nm²", "note": "Its own record lists a doubt.", "r²SCAN+rVV10": -1.41, "HSE06-D3(BJ)": -1.65, "rev-vdW-DF2": -1.24, "RPBE": -0.68, "ωB97M-V": -1.36}, {"member": "hydroxylated hexagonal La₂O₃(0001), with 10.0 OH per nm²", "note": "Its own record lists a doubt. In RPBE another of its products lies lower. Its path starts with a bond already parted, so its barrier may be only a later part's. Its barrier is out of a deeper well, in which a ligand has passed to the surface. ", "r²SCAN+rVV10": -1.69, "HSE06-D3(BJ)": -1.82, "rev-vdW-DF2": -1.46, "RPBE": -0.52, "ωB97M-V": -1.66}, {"member": "hydroxylated monoclinic HfO₂(-111), with 2.3 terminal OH and 2.3 bridging OH per nm²", "note": "Its own record lists a doubt.", "r²SCAN+rVV10": -1.88, "HSE06-D3(BJ)": -1.87, "rev-vdW-DF2": -1.51, "RPBE": -0.49, "ωB97M-V": -1.8}, {"member": "hydroxylated monoclinic HfO₂(001), with 7.6 bridging OH per nm²", "note": "Its own record lists a doubt.", "r²SCAN+rVV10": -1.43, "HSE06-D3(BJ)": -1.46, "rev-vdW-DF2": -1.16, "RPBE": 0.0, "ωB97M-V": -1.54}, {"member": "hydroxylated monoclinic ZrO₂(-111), with 4.5 bridging OH per nm²", "r²SCAN+rVV10": -1.97, "HSE06-D3(BJ)": -2.13, "rev-vdW-DF2": -1.67, "RPBE": -0.74, "ωB97M-V": -1.94}, {"member": "hydroxylated monoclinic ZrO₂(001), with 7.5 bridging OH per nm²", "r²SCAN+rVV10": -1.38, "HSE06-D3(BJ)": -1.43, "rev-vdW-DF2": -1.13, "RPBE": 0.07, "ωB97M-V": -1.5}, {"member": "hydroxylated rutile SnO₂(110), with 4.7 terminal OH and 4.7 bridging OH per nm²", "r²SCAN+rVV10": -0.32, "HSE06-D3(BJ)": -0.5, "rev-vdW-DF2": -0.12, "RPBE": 0.38, "ωB97M-V": -0.41}, {"member": "hydroxylated wurtzite ZnO(0001), with 5.6 bridging OH per nm²", "note": "Its own record lists a doubt. In RPBE another of its products lies lower. ", "r²SCAN+rVV10": -1.97, "HSE06-D3(BJ)": -2.19, "rev-vdW-DF2": -1.66, "RPBE": -0.86, "ωB97M-V": -1.97}, {"member": "hydroxylated β-Ga₂O₃(010), with 5.8 terminal OH and 5.8 bridging OH per nm²", "note": "Its own record lists a doubt.", "r²SCAN+rVV10": -1.22, "HSE06-D3(BJ)": -1.19, "rev-vdW-DF2": -0.89, "RPBE": 0.14, "ωB97M-V": -1.28}, {"member": "zinc-blende ZnS(110), with one H₂S for each top Zn, a third of them split into SH and H", "r²SCAN+rVV10": -0.34, "HSE06-D3(BJ)": -0.56, "rev-vdW-DF2": -0.29, "RPBE": 0.28, "ωB97M-V": -0.41}, {"member": "θ-TaN(0001), with a full layer of NH in the places of the next N", "note": "Its own record lists a doubt.", "r²SCAN+rVV10": -1.09, "rev-vdW-DF2": -0.78, "RPBE": 0.01}], "agreement": {"margin": 0.03, "all methods but RPBE and ωB97M-V on a cluster": {"on_each_member's_sign": {"agree": 38, "disagree": 0, "too_close_to_tell": 1}, "on_each_pair's_order": {"agree": 683, "disagree": 24, "too_close_to_tell": 34}}, "all methods": {"on_each_member's_sign": {"agree": 16, "disagree": 20, "too_close_to_tell": 3}, "on_each_pair's_order": {"agree": 624, "disagree": 76, "too_close_to_tell": 41}}, "rev-vdW-DF2 against r²SCAN+rVV10": {"on_each_member's_sign": {"agree": 38, "disagree": 0, "too_close_to_tell": 1}, "on_each_pair's_order": {"agree": 696, "disagree": 12, "too_close_to_tell": 33}, "mean_difference": 0.139, "mean_absolute_difference_as_percent_of_the_mean_size": 17.6, "mean_absolute_difference_in_changes_between_members_as_percent_of_their_mean_size": 15.5}, "HSE06-D3(BJ) against r²SCAN+rVV10": {"on_each_member's_sign": {"agree": 35, "disagree": 0, "too_close_to_tell": 1}, "on_each_pair's_order": {"agree": 597, "disagree": 8, "too_close_to_tell": 25}, "mean_difference": -0.185, "mean_absolute_difference_as_percent_of_the_mean_size": 21.4, "mean_absolute_difference_in_changes_between_members_as_percent_of_their_mean_size": 12.9}, "ωB97M-V against r²SCAN+rVV10": {"on_each_member's_sign": {"agree": 22, "disagree": 0}, "on_each_pair's_order": {"agree": 217, "disagree": 1, "too_close_to_tell": 13}, "mean_difference": -0.0273, "mean_absolute_difference_as_percent_of_the_mean_size": 5.1, "mean_absolute_difference_in_changes_between_members_as_percent_of_their_mean_size": 9.8}, "RPBE against r²SCAN+rVV10": {"on_each_member's_sign": {"agree": 16, "disagree": 19, "too_close_to_tell": 4}, "on_each_pair's_order": {"agree": 638, "disagree": 63, "too_close_to_tell": 40}, "mean_difference": 0.87, "mean_absolute_difference_as_percent_of_the_mean_size": 100.1, "mean_absolute_difference_in_changes_between_members_as_percent_of_their_mean_size": 39.7}, "ωB97M-V on a cluster against r²SCAN+rVV10": {"on_each_member's_sign": {"agree": 11, "disagree": 0, "too_close_to_tell": 1}, "on_each_pair's_order": {"agree": 61, "disagree": 0, "too_close_to_tell": 5}, "mean_difference": -0.229, "mean_absolute_difference_as_percent_of_the_mean_size": 40.4, "mean_absolute_difference_in_changes_between_members_as_percent_of_their_mean_size": 7.0}}}]}